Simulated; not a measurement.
{"formula": "W2Mn3Fe", "space_group": "P6_3/mmc", "property": "electron–phonon coupling and superconductivity", "method": {"name": "An attempt at harmonic phonons and their coupling to the electrons by linear response in r²SCAN, without spin–orbit coupling, and then at the isotropic Eliashberg equations, with an assumed μ* of 0.13, the conventional value (arXiv:cond-mat/9604124), which we take at the phonons' root mean square energy", "program": "dft", "known_error": "In our tests on 39 superconductors it gave 0.3 to 5.5 times the measured transition temperature, and typically 1.3 times, on 20 its λ was typically 1.5 times the value inferred from experiment, and a few metals that hardly superconduct, or don't, got transitions of up to 12 K."}, "notes": ["Spin–orbit coupling is left out, which may matter with W.", "The remaining notes are on the crystal's structure and ground state.", "r²SCAN puts the magnetic metals Cr, Fe and Co too low in energy beside many of their compounds, so one that has been made can seem unstable, most of all where that element is among its competing phases.", "A non-collinear magnetic order, of which none was calculated, may be lower.", "r²SCAN can give a metal moments that are too large, or that the real one lacks, and can choose the wrong order."], "caution": "Some of these results are doubtful; see the notes after them.", "values": {"electron_phonon_coupling_lambda": null, "superconducting_temperature_K": null}, "structure": {"cell": {"a": 4.795, "c": 7.83}, "sites": [["W", "4f", "1/3", "2/3", 0.0647], ["Mn", "6h", 0.8301, 0.6602, 0.25], ["Fe", "2a", 0, 0, 0]], "relaxed_in": "r²SCAN", "starting_structure": "a calculated one from the Open Quantum Materials Database"}, "ground_state": {"method": "r²SCAN", "program": "dft", "energy_above_hull_meV_per_atom": 118, "magnetic_order": "antiferromagnetic", "kind_of_order_is_decided_in_this_method": false}, "notes_on_the_results": {"notes": ["No value is given. The ground state has moments, which a run in PBEsol didn't keep, and this calculation is of the crystal without them.", "The run's numbers follow all the same. They may be far off.", "The DFT code relaxed the crystal again in r²SCAN, where its volume is 7.5% smaller and its cell's proportions change by 3%. Linear response gave its harmonic phonons and their coupling to the electrons, on a mesh that stands for a supercell 14 Å wide. The electrons' smearing of 0.4 eV, with which the phonons were calculated, can hide a weak charge-density wave. For the sums over the Fermi surface, the phonons and their coupling were interpolated onto a much denser mesh.", "Coupling: λ = 0.57, with 0.84 states per eV per atom at r²SCAN's Fermi level. The phonons that couple have a logarithmic mean of 21.8 meV and a root mean square of 25.5 meV, so λ⟨ω²⟩ = 368 meV². That product goes inversely as the mass of the atoms that move, so it weighs light atoms most, and compares the strength of scattering only between crystals of like masses. The highest phonon is 44.5 meV.", "Phonons under 22.1 meV give half of λ. By wavevector, the 44% of the zone that couples most strongly gives half. The three lowest of the 36 branches give 9%. By the atoms that move, W gives 0.22, Mn gives 0.25 and Fe gives 0.10.", "Transition: the isotropic Eliashberg equations give 2.9 K with an assumed repulsion of μ* = 0.13 at the phonons' root mean square energy, 4.5 K with 0.10 and 1.7 K with 0.16. McMillan's formula gives 3.2 K, and Allen and Dynes's 3.3 K.", "The anisotropic equations, which let the gap vary over the Fermi surface as it can in a clean crystal, and follow the density of states away from the Fermi level, give 3.2 K. At a quarter of that temperature, the middle 90% of the states at the Fermi level have gaps of 0.40 to 0.54 meV, a spread of 29% of their mean.", "The coupling makes the electrons 1 + λ = 1.57 times as heavy, and with that their heat capacity over the temperature is γ = 18.61 mJ/(mol K²) per formula unit. The bands alone give a plasma energy of E = 3.2 eV and a Fermi speed of v = 0.24 × 10⁶ m/s, in the mean over directions. Without defects, the London penetration depth is then ħc√(1 + λ)/E = 76 nm. Mitrović's fit gives a superconducting gap of Δ = 0.444 meV for the isotropic transition, and so a coherence length of ħv/(πΔ(1 + λ)) = 71.9 nm.", "With an eighth of the points on the mesh for the Fermi surface, λ comes out within 1%, and the transition within 0.1 K. The full mesh's density of states is within 3% of the converged one. The phonons' own mesh wasn't refined. At q = (0.5, 0, 0) and q = (0.5, 0, 0.5) in the reciprocal axes of the cell that is given, where a distortion would double the primitive cell, the phonons are merely interpolated, so an instability there could be missed.", "The remaining notes are on the crystal's structure and ground state.", "The magnetic order is undecided, since the lowest states are too close to rank with confidence.", "In its magnetic order, a distortion strains the crystal by up to 0.9% and shifts atoms by up to 0.09 Å, which is averaged out in the structure that is given."]}, "run_times": {"this_property": ["r²SCAN single point, 2 runs (12 atoms): 24 s (75 k-points) and 62 s (847 k-points) on 4 vCPUs (Intel Xeon).", "r²SCAN relaxation (12 atoms, 320 k-points, 7 steps): 8 s on 16 vCPUs (Intel Xeon).", "r²SCAN DFPT electron–phonon coupling with its ground state, Boltzmann resistivity and Eliashberg equations (12 atoms, 144 k-points, 18-point q-mesh, 3,888-point fine k- and q-mesh): 12 min on 60 vCPUs (Intel Xeon).", "Together these used 12 vCPU-hours."]}}